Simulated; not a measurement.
{"formula": "AgAuTe4", "space_group": "P2/c", "property": "the elastic constants, and the bulk, shear and Young's moduli", "method": {"name": "small strains, starting from the crystal as relaxed in rev-vdW-DF2", "program": "VASP 6.6.1", "run_in": "rev-vdW-DF2", "as_run": ["VASP strained the relaxed crystal, in rev-vdW-DF2."], "in_general": "The cell is strained slightly along each independent direction, its atoms are relaxed, and the elastic constants are read from the stresses, in the ground state's own method and magnetic order. The moduli are Hill's means for a dense polycrystal at 0 K. They say how a perfect crystal gives at first, and nothing of when it yields or breaks. Our DFT code, VASP or ABINIT gives the forces and stresses, and our own scripts fit the constants to them. Outside our DFT code they also relax the atoms, and they correct VASP's stress for its cutoff."}, "notes": ["VASP strained the relaxed crystal, in rev-vdW-DF2."], "values": {"bulk_modulus_in_GPa": 37, "shear_modulus_in_GPa": 21, "Young's_modulus_in_GPa": 54}, "structure": {"cell": {"a": 8.949, "b": 4.449, "c": 10.233, "beta": 124.33}, "sites": [["Ag", "2e", 0, 0.0126, 0.25], ["Au", "2b", 0.5, 0.5, 0], ["Te", "4g", 0.1983, 0.4767, 0.202], ["Te", "4g", 0.3103, 0.0817, 0.0485]], "relaxed_in": "rev-vdW-DF2", "starting_structure": "a measured one from the Crystallography Open Database"}, "notes_on_the_results": {"notes": ["Elastic constants in GPa (atoms relaxed under strains of about 2%, x along a and y in the plane of a and b): C₁₁ = 62.2, C₁₂ = 29.6, C₁₃ = 22.5, C₂₂ = 48.2, C₂₃ = 17.4, C₃₃ = 91.9, C₄₄ = 17.1, C₅₅ = 26.0, C₆₆ = 32.7, C₁₅ = −5.6, C₂₅ = −7.7, C₃₅ = 11.7, C₄₆ = −8.3.", "A polycrystal, by Hill's mean: bulk modulus 36.9 GPa, shear modulus 21.4 GPa, Young's modulus 53.8 GPa, Poisson's ratio 0.26."]}, "run_times": {"this_calculation": ["The learned potential PET-OMat, finite-difference Hessian to precondition DFT's relaxation, 8 runs (12 atoms): 9 to 13 s each on 4 vCPUs (AMD EPYC), summing to 92 s.", "VASP, rev-vdW-DF2 relaxation in a fixed cell for the elastic constants, 8 runs (12 atoms, 637 k-points): from 22 min (3 steps) to 92 min (4 steps) on 16 vCPUs, summing to 6.4 h.", "Together these used 103 vCPU-hours."]}}